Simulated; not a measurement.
{"formula": "RhF4", "space_group": "P2_1/c", "property": "altermagnetism and spin splitting", "method": {"name": "r²SCAN+rVV10", "program": "dft", "known_error": "Its classing of a given order agreed with a second analysis for all 137 antiferromagnets in our tests, so it is as sure as the calculated order and structure."}, "notes": ["These values belong to the calculated collinear order, which may well not be the real one, and another order would have others.", "The remaining notes are on the crystal's structure and ground state.", "Without a U, the gap in r²SCAN+rVV10 of a compound with moments on an open d shell can be several times too narrow.", "r²SCAN+rVV10 can choose the wrong magnetic order, or give one to a crystal that really has none."], "caution": "The crystal's structure or ground state is in some doubt; see the notes after the results.", "structure": {"cell": {"a": 5.455, "b": 4.623, "c": 5.436, "beta": 118.87}, "sites": [["Rh", "2a", 0, 0, 0], ["F", "4e", 0.1716, 0.238, 0.3449], ["F", "4e", 0.3153, 0.7332, 0.6435]], "relaxed_in": "r²SCAN+rVV10", "starting_structure": "a calculated one from the Alexandria database"}, "values": {"is_altermagnet": false, "largest_spin_moment_within_a_sphere_μB": 0.48, "best_other_order_less_best_altermagnet_meV_per_magnetic_atom": -4.2}, "ground_state": {"method": "r²SCAN+rVV10", "program": "dft", "energy_above_hull_meV_per_atom": 40, "magnetic_order": "antiferromagnetic"}, "notes_on_the_results": {"notes": ["In the calculated order, spins are parallel out to 4.62 Å, and opposed in all of the Rh–Rh pairs at 5.31 Å and in none at 5.44 Å. The real crystal's pattern can be another.", "It isn't an altermagnet, since a translation takes one spin's atoms to the other's, which makes the two spins' bands the same at every k-point. Of the orders that were searched, the best altermagnet lies 4.2 meV per Rh higher. That compares the best order of each sort on the structure and k-points of the search's rougher runs, and so leaves out what each gains by relaxing.", "The remaining notes are on the crystal's structure and ground state.", "The crystal lies 40 meV per atom above another structure of this formula, one built by analogy with a form of IrF₄, in space group Fdd2.", "The ground state leaves out spin–orbit coupling, which is strong on Rh, and can change or remove the moments, and with them the order and any gap."]}}